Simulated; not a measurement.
{"formula": "ZrMnRu2", "space_group": "P4/mmm", "property": "magnetic moments under pressure", "method": {"name": "r²SCAN, from cells of slightly less and more volume with the shape and atoms relaxed, at 0 K", "program": "dft", "known_error": "In our tests of r²SCAN on three strongly magnetic metals, the net moment's fall with pressure was within 12% of the measured one in two of them, but three times too small in YFe₂, and in 29 crystals whose d ln m/d ln V was 1 or more, another meta-GGA found no magnetic order in half, and typically differed by a factor of two in the rest."}, "notes": ["The remaining notes are on the crystal's structure and ground state.", "r²SCAN can give a metal moments that are too large, or that the real one lacks, and can choose the wrong order."], "structure": {"cell": {"a": 4.392, "c": 3.204}, "sites": [["Zr", "1a", 0, 0, 0], ["Mn", "1c", 0.5, 0.5, 0], ["Ru", "2e", 0, 0.5, 0.5]], "relaxed_in": "r²SCAN", "starting_structure": "a calculated one from the Alexandria database"}, "values": {"log_moment_slope_with_log_volume": 0.69, "hydrostatic_bulk_modulus_GPa": 191}, "ground_state": {"method": "r²SCAN", "program": "dft", "energy_above_hull_meV_per_atom": 14, "magnetic_order": "ferromagnetic"}, "notes_on_the_results": {"notes": ["With 2% less and more volume (steps of 0.02 in ln V), and the shape and atoms relaxed, in the same magnetic order, the pressure changes by +3.99 and −3.65 GPa, which is a bulk modulus of 191 GPa. Each 1% of volume changes a by 0.34% and c by 0.32%.", "The integral of the spin density's size, which is 1.13 μB per atom, changes by −1.36% when squeezed and by +1.38% when stretched, so d ln m/d ln V is 0.69. The net moment changes by −0.004 and +0.004 μB per formula unit."]}, "run_times": {"this_property": ["r²SCAN relaxation in a fixed cell, 7 runs (4 atoms, 3,328 k-points, spin-polarised, 1 step): 11 to 19 s each on 16 vCPUs (Intel Xeon), summing to 1.7 min."]}}